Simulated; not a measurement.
{"formula": "Ca4LaGa5", "space_group": "P4/mmm", "property": "relaxed structure and formation energy", "method": {"name": "r²SCAN", "program": "dft", "known_error": "On alloys and other crystals with few anions or none in our tests, it missed measured formation enthalpies by 0.05 eV per atom and volumes by 1.5% on average. Its competing phases and elements may have used any of our builds. Put on one zero, their energies agreed within 0.13 meV per atom in nine of ten, but about one magnetic run in fifty ended in another state."}, "notes": ["A learned potential took the relaxation's first steps, and DFT finished it. No distortion of lower symmetry was looked for, except any that an order of spins or orbitals brings, so the crystal may be unstable against one.", "The hull is built from a list of measured and predicted phases of these elements, in the same method. Most of those were relaxed by a learned potential and then loosely by DFT, which in a few left the potential's cell as it was.", "The states at the Fermi level are averaged over about 0.1 eV.", "A label such as Ca1 counts that element's sites, in the structure's order.", "The formation energy is relative to fcc Ca, double hcp La and α-Ga.", "Our list of phases has no other structure of this formula, so none was compared."], "structure": {"cell": {"a": 3.675, "c": 18.364}, "sites": [["Ca", "2g", 0, 0, 0.2053], ["Ca", "2g", 0, 0, 0.4014], ["La", "1a", 0, 0, 0], ["Ga", "1d", 0.5, 0.5, 0.5], ["Ga", "2h", 0.5, 0.5, 0.1067], ["Ga", "2h", 0.5, 0.5, 0.3023]], "relaxed_in": "r²SCAN", "before_relaxation": {"source": "a calculated one from the Alexandria database", "space_group": "P4/mmm", "cell": {"a": 3.709, "c": 18.303}, "sites": [["Ca", "2g", 0, 0, 0.2054], ["Ca", "2g", 0, 0, 0.4016], ["La", "1a", 0, 0, 0], ["Ga", "1d", 0.5, 0.5, 0.5], ["Ga", "2h", 0.5, 0.5, 0.1063], ["Ga", "2h", 0.5, 0.5, 0.3034]]}}, "values": {"formation_energy_eV_per_atom": -0.505, "energy_above_hull_meV_per_atom": 81, "cohesive_energy_eV_per_atom": 3.15, "band_gap_eV": 0.0, "states_at_fermi_level_per_eV_per_atom": 0.5, "unenhanced_sommerfeld_coefficient_mJ_per_K2_per_mol_of_atoms": 1.18, "density_g_per_cm3": 4.34, "volume_Å3_per_atom": 24.8, "magnetic_order": "none", "dimensions_of_bonding": 3, "is_polar": false, "nearest_neighbours_Å": {"Ca–Ga": 3.15, "La–Ga": 3.25}, "neighbours": {"Ca1": "8 Ga (4 at 3.15 and 4 at 3.17 Å), 5 Ca (1 at 3.60 and 4 at 3.68 Å) and 1 La at 3.77 Å", "Ca2": "8 Ga at 3.17 Å and 6 Ca (1 at 3.60, 1 at 3.62 and 4 at 3.68 Å)", "La": "8 Ga at 3.25 Å, 4 La at 3.68 Å and 2 Ca at 3.77 Å", "Ga1": "8 Ca at 3.17 Å", "Ga2": "4 Ca at 3.17 Å and 4 La at 3.25 Å", "Ga3": "8 Ca (4 at 3.15 and 4 at 3.17 Å)"}, "shortest_distances_of_other_pairs_Å": {"Ga–Ga": 3.59}, "lowest_mixture_of_other_formulas": [{"formula": "Ca8Ga7", "space_group": "P2_13", "share_of_atoms": 0.556, "formation_energy_eV_per_atom": -0.519, "structure_is_by_analogy": true}, {"formula": "LaGa2", "space_group": "P6/mmm", "share_of_atoms": 0.3, "formation_energy_eV_per_atom": -0.819, "structure_is_from": "the Materials Project"}, {"formula": "Ca28Ga11", "space_group": "Imm2", "share_of_atoms": 0.144, "formation_energy_eV_per_atom": -0.362, "structure_is_from": "the Materials Project"}], "energy_above_that_mixture_meV_per_atom": 81}, "notes_on_the_results": {"notes": ["No lower state came from starting with parallel or opposed spins. The first, coarse run had moments, which died in the relaxation."]}, "run_times": {"relaxation_and_ground_state": ["The learned potential PET-MAD, first guess at the structure, which DFT may not use (10 atoms): 11 s on 4 vCPUs (AMD EPYC).", "r²SCAN single point, 8 runs: from 11 s (10 atoms, 128 k-points, light settings) to 27 s (20 atoms, 64 k-points, spin-polarised, light settings) on 4 vCPUs (AMD EPYC), summing to 2.3 min.", "r²SCAN single point, 3 runs (20 atoms, spin-polarised, light settings): from 7 s (98 k-points) to 10 s (81 k-points) on 16 vCPUs (AMD EPYC), summing to 27 s.", "r²SCAN relaxation, 2 runs (10 atoms, 144 k-points, spin-polarised, 5 steps): 18 to 21 s each on 16 vCPUs (AMD EPYC).", "r²SCAN single point with band energies (10 atoms, 256 k-points, bands at 124 k-points): 9 s on 16 vCPUs (AMD EPYC).", "Together these used 30 vCPU-minutes."]}}